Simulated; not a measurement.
{"conductor": "CoSi2 (fluorite)", "boundary": "Σ35 (513)[11-2] symmetric tilt boundary", "disorientation_deg": 34.0, "series": ["The resistance of grain boundaries in CoSi2 (fluorite): symmetric tilt about [11-2]", "The resistance of the Σ35 (513)[11-2] symmetric tilt boundary in cubic conductors"], "method": "Landauer transmission at zero bias between two semi-infinite perfect crystals, from plane-wave PAW DFT in our DFT code, in r²SCAN, PBEsol and LAK (the meta-GGA of Lebeda, Aschebrock and Kümmel), all on one structure. The junction's potential comes from a slab of 162 atoms, with about 15 Å or more of each crystal, k-points that span 38 Å or more, a Gaussian smearing of 0.1 eV and no search for lower electronic states. The program then solved that slab again with Fermi–Dirac occupations at 300 K, on k-points that it chose for an error of 1% in the resistance (256 inequivalent ones in r²SCAN, where the table of runs counts the first run's). Each crystal's potential comes from a bulk run of its own. The plane waves fade out smoothly around 510 eV in r²SCAN, 390 eV in PBEsol and 570 eV in LAK. The conductance per area, G, is averaged over the electrons' energies at 300 K, with the atoms at rest, and is summed over 582 inequivalent k-points in r²SCAN, which the program refined. With G₁ and G₂ the perfect crystals' ballistic conductances, the specific resistance is 1/G − (1/G₁ + 1/G₂)/2, a formula that takes the arriving electrons' directions to be randomised. 1 fΩ m² is 10⁻¹⁵ Ω m².", "structure_found_by": "The clean boundary is flat, ordered and at 0 K. 741 trials on interatomic potentials, ranked by the learned potential PET-MAD, proposed its forms, at the crystal's own composition. r²SCAN relaxed the best in a periodic bicrystal, whose boundaries are about 13 Å apart, and this is the lowest that ended soundly, or the simplest that ties with it. It was then set between two perfect crystals at r²SCAN's lattice, which were held at the offset of that bicrystal's grains, and r²SCAN relaxed the 19 Å between them again, in a slab with about 7 Å or more of each.", "tests": "On 15 ordered grain boundaries in 11 conductors, 25 Å of each crystal in the slab changed the resistance by at most 0.5%. Relaxing a region about 10 Å thicker around each of those boundaries changed its resistance by at most 2%. As a second code, SIESTA with TBtrans repeated 200 of our smaller ordered boundaries in PBEsol, on the same structures and by the same formula. Of those, 95 had a guest, and 183 were drawn at random. It gave no result on 2 more. Our DFT code's whole resistance differed from SIESTA's by a median 1.3%, and by at most 20%.", "lab_check": "We found no usable measurement of the resistance of a boundary or fault in such a compound. On elemental metals' clean boundaries this method missed its lab check, as in earlier studies, since real polycrystals resisted up to several times as much.", "results": {"r²SCAN": {"specific_resistance_fOhm_m2": 2.9, "conductance_per_fOhm_m2": 0.2411, "perfect_crystal's_ballistic_conductance_per_fOhm_m2": 0.803, "percent_of_channels_reflected": 70.0, "program's_estimate_of_the_k_sum's_error_in_the_conductance_percent": 0.8}, "PBEsol": {"specific_resistance_fOhm_m2": 2.76, "conductance_per_fOhm_m2": 0.2503, "perfect_crystal's_ballistic_conductance_per_fOhm_m2": 0.811, "percent_of_channels_reflected": 69.1, "program's_estimate_of_the_k_sum's_error_in_the_conductance_percent": 0.8}, "LAK": {"specific_resistance_fOhm_m2": 3.03, "conductance_per_fOhm_m2": 0.233, "perfect_crystal's_ballistic_conductance_per_fOhm_m2": 0.796, "percent_of_channels_reflected": 70.7, "program's_estimate_of_the_k_sum's_error_in_the_conductance_percent": 0.8}}, "range_across_methods_as_percent_of_their_mean": 9.4, "resistivity_that_one_such_boundary_across_a_line_every_10_nm_would_add_uOhm_cm": {"r²SCAN": 29.0, "PBEsol": 27.6, "LAK": 30.3}, "copper_calculated_likewise": {"boundary": "Σ5 (210)[001] symmetric tilt boundary", "specific_resistance_fOhm_m2": {"r²SCAN": 0.142, "PBEsol": 0.14, "LAK": 0.146}, "this_boundary's_over_that": {"r²SCAN": 20, "PBEsol": 20, "LAK": 21}}, "the_boundary": {"about": "In r²SCAN, for the clean boundary in the periodic bicrystal. A bond joins unlike atoms within 2.88 Å. An atom is disturbed if its neighbours lie, as a root mean square, over a tenth of the shortest bond from their places in either grain.", "lattice_constants_A": [5.316, 5.316, 5.316], "energy_J_m2": 1.221, "excess_volume_A3_per_A2": 0.31, "repeat's_area_A2": 41.8, "the_boundary's_plane_is": "no mirror or glide plane", "disturbed_atoms_per_nm2": 50.3, "net_bonds_missing_per_nm2": 4.8, "shortest_distances_A": {"bicrystal": {"Co–Co": 2.41, "Co–Si": 2.13, "Si–Si": 2.33}, "bulk": {"Co–Co": 3.76, "Co–Si": 2.3, "Si–Si": 2.66}}}, "its_electrons": {"method": "r²SCAN", "percent_reflected_at_0.15_eV_below_the_Fermi_level_at_it_and_0.15_eV_above": [67, 70, 73], "least_and_most_Bader_charge_e": {"between_the_crystals": {"Si": [0.21, 0.69], "Co": [-1.21, -0.54]}, "in_the_lower_crystal": {"Si": 0.58, "Co": -1.16}}}, "structure": {"repeat_in_the_plane_A": [[6.5102, 0.0, 0.0], [-1.085, 6.4191, 0.0]], "lower_crystal": {"fills_the_heights_below_A": 3.365, "vectors_A": [[1.085, -6.4191, 0.0], [6.5102, 0.0, 0.0], [3.2551, -1.6506, 0.8985]], "atoms_A": [["Co", 2.362, -1.727, 0.558], ["Si", 2.362, -0.626, 2.579], ["Si", 2.362, 1.575, 6.622]]}, "atoms_between_A": [["Si", 4.538, 4.144, 3.479], ["Si", 0.193, 0.106, 3.927], ["Co", 0.193, 4.51, 4.16], ["Si", 1.279, 2.494, 4.376], ["Si", 2.364, 4.872, 4.817], ["Co", 3.454, 2.857, 5.044], ["Si", 4.537, 0.842, 5.274], ["Si", 5.62, 3.228, 5.737], ["Co", 0.191, 1.207, 5.951], ["Si", 0.187, 5.608, 6.183], ["Si", 2.366, 1.561, 6.6], ["Co", 2.371, 5.968, 6.839], ["Si", 3.462, 3.964, 7.054], ["Si", 4.535, 6.359, 7.545], ["Co", 5.608, 4.331, 7.779], ["Si", 0.199, 2.314, 7.965], ["Si", 1.286, 4.676, 8.392], ["Co", 2.399, 2.664, 8.608], ["Si", 3.447, 0.645, 8.837], ["Si", 4.544, 3.086, 9.395], ["Co", 5.622, 1.059, 9.59], ["Si", 5.581, 5.414, 9.798], ["Si", 1.296, 1.417, 10.182], ["Co", 1.239, 5.721, 10.424], ["Si", 2.409, 3.787, 10.578], ["Si", 3.403, 6.245, 11.058], ["Co", 4.479, 4.217, 11.541], ["Si", 5.773, 2.21, 11.594], ["Co", 1.53, 2.523, 12.203], ["Si", 0.234, 4.487, 12.206], ["Si", 2.369, 0.46, 12.212], ["Co", 4.203, 1.511, 13.156], ["Si", 4.362, 5.916, 13.241], ["Si", 3.264, 3.644, 13.554], ["Si", 2.009, 1.5, 14.271], ["Co", 0.975, 3.529, 14.322], ["Si", -0.176, 5.42, 14.616], ["Si", 5.289, 2.942, 14.946], ["Co", 4.107, 4.98, 15.233], ["Si", 4.16, 0.624, 15.392], ["Si", 1.971, 4.703, 15.979], ["Co", 1.944, 0.317, 16.127], ["Si", 0.882, 2.37, 16.371], ["Si", 5.214, 6.276, 16.837], ["Co", 5.236, 1.888, 16.978], ["Si", 4.157, 3.906, 17.258], ["Si", 3.067, 1.55, 17.725], ["Co", 1.982, 3.579, 17.962], ["Si", 0.889, 5.599, 18.159], ["Si", -0.201, 3.175, 18.606], ["Co", 5.237, 5.192, 18.84], ["Si", 5.238, 0.808, 19.037], ["Si", 3.073, 4.853, 19.524], ["Co", 3.067, 0.443, 19.738], ["Si", 1.979, 2.456, 19.966], ["Si", 0.892, 0.07, 20.405], ["Co", -0.193, 2.081, 20.628], ["Si", 5.235, 4.101, 20.864], ["Si", 4.15, 1.726, 21.307], ["Co", 3.066, 3.741, 21.534], ["Si", 1.979, 5.759, 21.76], ["Si", 0.893, 3.374, 22.199]], "upper_crystal": {"fills_the_heights_above_A": 22.319, "vectors_A": [[-1.085, 6.4191, 0.0], [-6.5102, 0.0, 0.0], [-3.2551, 1.6506, 0.8985]], "atoms_A": [["Co", 3.063, 8.146, 13.447], ["Si", 3.063, 7.045, 15.468], ["Si", 3.063, 4.845, 19.511]]}}, "run_times": ["r²SCAN relaxation between two leads, in our DFT code (108 atoms): 16 s on one H200.", "r²SCAN transmission in our DFT code (162 atoms): 436 s on one H200.", "PBEsol transmission in our DFT code (162 atoms): 292 s on one H200.", "LAK transmission in our DFT code (162 atoms): 1,065 s on one H200."]}